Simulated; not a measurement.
{"formula": "Sc4NiCu2Al", "space_group": "R-3m", "property": "orbital make-up of the electronic states", "method": {"name": "r²SCAN, with Löwdin's projections of the states", "program": "our DFT code", "known_error": "In our tests on 61 crystals, our DFT code and VASP agreed within 0.05 eV on a centre and 1 point on a share nine times in ten, but another choice of orbitals often changes a share by 10 to 60% of itself, and typically moves a centre by 0.1 eV, or by 0.3 for an early metal's d and 0.7 for a metal's p."}, "notes": ["Our DFT code projects the states on free atoms' orbitals, made orthogonal by Löwdin's method, and our own script averages over energy, so counts and shares are approximate.", "A shell's centre is the mean energy of the middle 80% of its filled states, over all its element's atoms, and its marks are the means around their 10% and 90% points. Its count includes its share of the bonds, so a formally empty shell has one too.", "Energies are from the Fermi level, and states are counted down to −12 eV, or −17 for Sc 3d and Al 3p. A shell may have gaps between its marks, so its centre is a mean and needn't be a level. Weight in a distant band can pull a mark far out, and the centre too.", "Densities of states are of both spins, and are converged to about 5%, except beside narrow peaks and in dips. Those at the Fermi level are averaged over about 0.1 eV, so beside a steep edge they take in its tail.", "The rest of the states lies in shells that aren't named, such as most elements' outer s, or in no orbital, as between the atoms. Most metals' empty p shells aren't projected on, so their neighbours' counts and shares take in part of that weight.", "The d shell of Sc is wide enough to take in part of the neighbours' states, so its weight in the filled states and at the Fermi level can be too high."], "values": {"filled_shells": {"Sc 3d": {"electrons_per_atom": 1.9, "centre_eV": -1.92, "lower_mark_eV": -4.0, "upper_mark_eV": -0.3}, "Ni 3d": {"electrons_per_atom": 8.9, "centre_eV": -2.11, "lower_mark_eV": -2.7, "upper_mark_eV": -1.5}, "Cu 3d": {"electrons_per_atom": 9.7, "centre_eV": -3.33, "lower_mark_eV": -3.7, "upper_mark_eV": -2.6}, "Al 3p": {"electrons_per_atom": 2.8, "centre_eV": -2.26, "lower_mark_eV": -4.8, "upper_mark_eV": -0.6}}, "states_at_the_fermi_level_per_eV_per_atom": 0.72, "mean_states_per_eV_per_atom_in_ranges_from_the_fermi_level": {"−1.5 to 0 eV": 0.63, "−0.3 to 0 eV": 0.62, "0 to 0.3 eV": 0.7, "0 to 1.5 eV": 0.82}, "shares_at_the_fermi_level_percent": {"Sc 3d": 59, "Al 3p": 7, "Ni 3d": 6, "Cu 3d": 5, "the rest": 24}, "states_at_the_fermi_level_per_eV_per_atom_of_its_element": {"Sc 3d": 0.84, "Ni 3d": 0.33, "Cu 3d": 0.13, "Al 3p": 0.4}}, "structure": {"cell": {"a": 4.608, "c": 22.49}, "sites": [["Sc", "6c", 0, 0, 0.1172], ["Sc", "6c", 0, 0, 0.3692], ["Ni", "3a", 0, 0, 0], ["Cu", "6c", 0, 0, 0.2413], ["Al", "3b", 0, 0, 0.5]], "relaxed_in": "r²SCAN", "starting_structure": "a calculated one from the Alexandria database"}, "ground_state": {"method": "r²SCAN", "program": "our DFT code", "energy_above_hull_meV_per_atom": 22, "magnetic_order": "none"}, "notes_on_the_results": {"notes": ["Within 1.5 eV of the Fermi level the density of states, per eV and atom and averaged over about 0.1 eV, is highest (1.30) at the upper end of that range. Within 1.5 eV of the Fermi level it is lowest (0.38) at +1.10 eV."]}, "run_times": {"this_property": ["Our DFT code, r²SCAN single point with density of states (8 atoms, 9×9×9 k-mesh, 17×17×17 k-mesh for the density of states): 24 s on 16 vCPUs (AMD EPYC)."]}}